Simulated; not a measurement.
{"formula": "La8Cu7O19", "space_group": "C2/c", "property": "vacancy", "of": {"defect": "Cu vacancy", "charge": 0}, "method": {"name": "r²SCAN supercell, relaxed in a fixed cell", "program": "dft", "known_error": "In 25 pure metals the vacancy's energy was 0.3 eV from the measured one on average and up to 1.1 eV off, and five vacancies other than O's in compounds with a gap were 0.2 to 1.1 eV too low; no alloy or metallic compound was checked, and of magnetic compounds only two oxides, whose O vacancies were 0.3 and 0.9 eV too high."}, "notes": ["Only the neutral defect was calculated, though in a crystal with a gap a charged one may cost less.", "An element's sites are numbered in the order in which the structure lists them.", "The remaining notes are on the crystal's structure and ground state.", "r²SCAN can choose the wrong magnetic order, or give one to a crystal that really has none."], "caution": "The crystal's structure or ground state is in some doubt; see the notes after the results.", "structure": {"cell": {"a": 13.846, "b": 3.76, "c": 34.525, "beta": 99.69}, "sites": [["La", "8f", 0.0531, 0.0063, 0.4233], ["La", "8f", 0.0635, 0.0302, 0.6824], ["La", "8f", 0.1822, 0.0235, 0.7884], ["La", "8f", 0.1989, 0.4542, 0.1066], ["Cu", "4e", 0, 0.4738, 0.25], ["Cu", "8f", 0.0873, 0.3712, 0.5228], ["Cu", "8f", 0.1202, 0.478, 0.3581], ["Cu", "8f", 0.2347, 0.495, 0.9692], ["O", "4e", 0, 0.9735, 0.25], ["O", "8f", 0.0455, 0.445, 0.1282], ["O", "8f", 0.0487, 0.4736, 0.97], ["O", "8f", 0.062, 0.4758, 0.3036], ["O", "8f", 0.1124, 0.0644, 0.5682], ["O", "8f", 0.1205, 0.0228, 0.8579], ["O", "8f", 0.1623, 0.4628, 0.2306], ["O", "8f", 0.1787, 0.4918, 0.4137], ["O", "8f", 0.2213, 0.0396, 0.6646], ["O", "8f", 0.2364, 0.4944, 0.5276]], "relaxed_in": "r²SCAN", "starting_structure": "a calculated one from the Materials Project"}, "values": {"formation_energy_with_its_atom_put_in_its_element_eV": null, "element_as": null, "change_of_net_moment_muB": null}, "ground_state": {"method": "r²SCAN", "program": "dft", "energy_above_hull_meV_per_atom": 31, "magnetic_order": "antiferromagnetic"}, "notes_on_the_results": {"notes": ["Its energy isn't settled. It changes the moments of atoms over 5.0 Å away by up to 0.5 μB, so the supercell has left the crystal's magnetic state. In a supercell of 272 atoms that repeats every 8.9 Å, the calculation gave 0.87 eV for the vacancy on Cu2, against fcc Cu (space group Fm-3m). That is after 0.03 eV was taken off, by an estimate, for electrons or holes that crowd the bands. The cell's net moment changed by 0.54 μB. A lone vacancy's energy in this crystal may be very different, so nothing here counts as a value. A learned potential (PET-OMat) gave DFT its first guess. 12 further starting structures for DFT, on three of the sites, had a new bond between two of the vacancy's anions. Those gave no clearly lower form.", "The remaining notes are on the crystal's structure and ground state.", "Without a U, the gap in r²SCAN of a compound with moments on an open d shell can be several times too narrow."]}, "run_times": {"this_property": ["Choice of a supercell: 1 s on 16 vCPUs (Intel Xeon).", "The learned potential PET-OMat, relaxations of a supercell with a vacancy (271 atoms, 7 defect positions): 13 min on 16 vCPUs (Intel Xeon).", "r²SCAN relaxation in a fixed cell, 26 runs (271 atoms, 6 k-points, spin-polarised): from 15 min (6 steps) to 46 min (23 steps) on 32 vCPUs, summing to 11 h.", "r²SCAN single point, 37 runs (271 atoms, 6 k-points, spin-polarised): 7.0 to 13 min each on 32 vCPUs, summing to 5.9 h.", "r²SCAN single point, 4 runs (spin-polarised): from 2.8 min (136 atoms, 12 k-points) to 21 min (271 atoms, 6 k-points) on 16 vCPUs (AMD EPYC), summing to 49 min.", "r²SCAN relaxation in a fixed cell, 2 runs (6 k-points, spin-polarised): 22 min (272 atoms, 12 steps) and 24 min (271 atoms, 16 steps) on 32 vCPUs (AMD EPYC).", "r²SCAN single point, 2 runs (271 atoms, 6 k-points, spin-polarised): 13 to 14 min each on 16 vCPUs (AMD EPYC).", "r²SCAN single point, 4 runs (271 atoms, 18 k-points, spin-polarised): 13 to 35 min each on 32 vCPUs, summing to 96 min.", "Together these used 630 vCPU-hours.", "Its runs, timed or not, include those on the perfect crystal, but not any shared ones behind its element's energy."]}}